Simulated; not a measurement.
{"material": "amorphous SiO₂/largely crystalline HfO₂ with an oxide layer of 50% Li and 50% Sn, at 3.6×10¹⁴ cations/cm²", "family": "thinner and thicker dipole layers between amorphous silica and largely crystalline hafnia", "design": {"dopant": "Sn", "codopant": "Li", "share": 50, "cations": 4}, "added_cations_1e14_per_cm2": {"Li": 1.81, "Sn": 1.81}, "method": "Learned potentials made this structure. NEP89 quenched the two films, and PET-MAD relaxed them, and then, with every mass set to 25 u, melted the middle of the stack at 5000 K, held it at 3200 K for 4.5 ps, cooled it to 1400 K in 9 ps and then to 100 K, and relaxed it. r²SCAN at 500 eV (PAW, Γ point, dipole correction) then relaxed it for up to 12 steps, towards 0.12 eV/Å. Atoms tagged 0 stayed where the potentials put them, and those tagged 2 moved as one body. The undoped stacks' and crystalline oxides' values were calculated beforehand in the DFT code, with the same PAW files. A threshold shift is the vacuum step of a blank, which is the same stack with a layer of HfO₂, less this stack's. The blank's layer has as many cations as this one. What HSE06 adds to the blank is taken from a blank with eight. No cell was tested for whether bonds still join the silica to the hafnia.", "check_against_measurements": "At this dose the method failed its check. With La, Al and Y, mean shifts from the blank were 0.165 V off, where predicting no shift gives 0.166, though the three came out in the measured order. From the stack with no layer, which wasn't the check's zero, they were 0.05 V off. The measured values were interpolated or scaled from other doses, and the other elements and quantities are unchecked at this one. No measured shift was compared for Li. No measured shift was compared for Sn.", "limits": "There is no silicon channel, gate metal or fixed charge, and the layer was put at the interface by hand. The potentials have no explicit long-range electrostatics. PET-MAD's energies favour large dipoles more than r²SCAN's do, so it probably exaggerates differences between layers. The slab's free faces can set its gap. The melt's height is fixed by an assumed volume for each oxide, which the added thickness mostly repeats.", "note": "This is one small glass. Its step scatters from glass to glass by 0.6 to 1.2 V, depending on the layer, so only the mean of many is a prediction. A state's shares are as the DFT code divides it among the atoms, and another division would give other shares.", "zero_of_the_shifts": "The blank only adds HfO₂ to HfO₂, which should shift nothing, yet its vacuum step lies 0.21 ± 0.05 V from that of the stack with no layer, for an unknown cause. So the zero of these shifts is unsure by about that much, and those from the blank were mostly more negative than the measured ones.", "threshold_shift_of_all_cells_V": {"mean": -0.306, "standard_error": 0.077, "cells": 124, "mean_from_the_stack_with_no_layer": -0.094}, "r2SCAN": {"vacuum_step_hafnia_less_silica_eV": -0.808, "slab_gap_eV": 3.898, "highest_filled_state_shares": {"O": 0.95, "Si": 0.0, "Hf": 0.04, "Sn": 0.0, "Li": 0.0}, "lowest_empty_state_shares": {"O": 0.59, "Si": 0.05, "Hf": 0.07, "Sn": 0.28, "Li": 0.01}, "threshold_shift_V": -0.724, "largest_force_left_eV_per_angstrom": 0.086, "dopants": {"Li": {"effective_coordination_number": 3.61, "oxygen_bond_angstrom": 1.934, "share_of_its_oxygens_on_Si": 0.62, "share_of_its_oxygens_on_Hf": 0.38}, "Sn": {"effective_coordination_number": 4.89, "oxygen_bond_angstrom": 2.019, "share_of_its_oxygens_on_Si": 0.67, "share_of_its_oxygens_on_Hf": 0.33}}, "Si_O_Si_bridges": 42, "oxygens_on_one_Si": 12, "O_O_bonds": 0}, "structure_from_the_learned_potentials": {"cell_angstrom": [10.5, 10.5, 27.0], "elements": "O O O O O O Si O Si Si Si O O O O O Si Si Si O O O O O O Si Si Si O O O Si O O O O Si O O O O Si O O O O Si Si O O Si Si O O Si O O O O O Si Si Si Si O O O Si O O O Si O O Hf O O Hf Hf Hf O O O Hf O O O O Hf O O O Hf O O Hf O O O O Hf O Hf O O Hf O O O O O O Hf Hf Hf O Hf Hf O O O Hf Hf O Hf O O O Hf O Hf O O O O O O O O Hf Hf O O Hf Sn O O O Li Li O O Sn", "tags": "010001100100101110101101100111011110100001101111011100001100000110101010222211121121122122122121222111221222211122111111122211121211212121222211111111111", "positions_angstrom": [[2.609, 7.785, 8.056], [0.943, 3.056, 12.015], [5.663, 5.964, 8.273], [4.306, 8.141, 6.108], [8.296, 1.01, 5.944], [8.432, 8.523, 11.439], [7.372, 1.859, 12.753], [8.242, 5.737, 7.268], [5.286, 4.387, 8.207], [5.459, 5.479, 15.05], [10.488, 8.053, 6.222], [6.395, 3.799, 7.197], [1.671, 6.37, 15.661], [2.153, 3.563, 5.488], [5.363, 3.733, 9.691], [1.161, 9.71, 9.336], [2.218, 3.831, 11.376], [8.825, 5.439, 5.781], [1.288, 8.129, 8.939], [3.838, 4.085, 7.545], [4.72, 1.198, 9.92], [1.746, 7.603, 13.13], [0.274, 1.742, 5.778], [6.096, 2.284, 11.845], [6.313, 6.916, 11.741], [6.728, 1.001, 6.274], [0.624, 3.317, 6.022], [5.001, 7.327, 12.579], [7.773, 6.887, 9.542], [8.773, 6.003, 11.892], [6.477, 1.127, 7.902], [5.706, 0.272, 9.029], [7.711, 0.206, 12.471], [6.874, 10.146, 9.989], [3.634, 3.068, 11.612], [6.797, 8.0, 7.292], [0.665, 3.445, 9.167], [1.538, 8.068, 5.704], [9.853, 0.628, 7.972], [2.889, 5.972, 6.032], [6.051, 10.086, 5.851], [2.205, 6.905, 11.742], [0.845, 1.85, 9.55], [4.785, 4.361, 5.128], [2.039, 5.315, 12.014], [2.051, 4.049, 9.77], [1.367, 7.699, 14.736], [0.116, 0.44, 9.35], [9.567, 6.902, 5.484], [9.906, 4.129, 9.918], [8.105, 10.037, 11.012], [7.803, 7.036, 11.144], [9.976, 4.324, 5.452], [4.895, 9.647, 8.172], [7.15, 6.618, 8.085], [6.222, 2.207, 5.291], [7.105, 4.669, 18.308], [1.376, 7.351, 10.385], [7.487, 4.775, 5.018], [0.604, 3.731, 7.576], [3.409, 4.463, 6.011], [5.507, 8.925, 6.854], [6.265, 3.812, 5.577], [4.944, 2.585, 10.763], [3.78, 7.17, 11.517], [0.049, 7.833, 7.873], [9.101, 10.176, 16.193], [2.859, 7.511, 6.472], [4.755, 6.396, 13.91], [9.984, 9.557, 5.873], [7.204, 2.046, 14.305], [9.77, 0.587, 6.365], [8.872, 3.747, 19.967], [1.879, 8.998, 19.974], [7.122, 10.411, 20.453], [3.622, 1.352, 21.982], [9.63, 4.551, 13.871], [1.95, 9.376, 17.509], [1.876, 1.87, 18.262], [5.374, 2.499, 21.555], [10.075, 0.577, 13.999], [6.95, 5.092, 14.615], [3.628, 9.043, 21.933], [8.974, 8.989, 17.892], [4.976, 9.089, 16.683], [1.875, 6.276, 20.165], [7.125, 6.602, 21.977], [8.698, 2.528, 16.344], [7.124, 5.161, 20.451], [1.875, 3.748, 19.97], [6.758, 10.165, 15.057], [5.377, 3.745, 19.968], [3.624, 10.411, 20.456], [0.251, 2.718, 17.574], [8.874, 8.996, 19.971], [5.216, 4.095, 17.719], [0.126, 6.602, 21.979], [5.373, 1.024, 20.167], [7.124, 1.353, 21.977], [7.5, 0.027, 18.209], [8.665, 9.559, 14.328], [3.149, 7.752, 17.96], [8.873, 2.499, 21.552], [3.626, 3.794, 21.927], [3.568, 5.215, 18.36], [1.876, 7.747, 21.557], [1.875, 1.026, 20.166], [0.124, 1.354, 21.98], [3.626, 6.6, 21.978], [3.35, 2.86, 17.413], [8.685, 2.54, 12.101], [1.434, 2.873, 14.844], [0.124, 10.413, 20.455], [3.625, 5.161, 20.451], [9.089, 4.121, 17.716], [9.064, 5.471, 16.359], [3.258, 2.544, 15.436], [0.084, 1.677, 15.629], [5.899, 2.34, 17.085], [5.423, 6.1, 16.601], [10.213, 7.937, 14.671], [5.375, 7.748, 21.553], [1.874, 2.499, 21.555], [0.124, 9.044, 21.93], [5.374, 7.719, 17.924], [3.225, 0.156, 18.404], [1.772, 0.867, 16.428], [8.874, 1.023, 20.165], [1.768, 6.288, 17.653], [5.373, 8.996, 19.968], [4.794, 9.716, 14.838], [4.56, 4.137, 15.395], [5.375, 6.273, 20.162], [0.218, 5.187, 18.399], [7.122, 9.044, 21.927], [0.3, 10.43, 18.384], [7.124, 3.795, 21.929], [2.246, 8.905, 15.428], [0.121, 3.795, 21.926], [0.124, 5.163, 20.452], [8.875, 7.748, 21.556], [8.875, 6.275, 20.165], [7.718, 7.809, 14.226], [7.244, 1.093, 16.483], [9.726, 4.222, 11.914], [4.981, 8.844, 13.098], [9.509, 0.216, 10.54], [0.411, 7.926, 17.679], [10.385, 1.461, 12.359], [8.047, 3.583, 14.812], [7.368, 7.836, 17.862], [4.104, 0.998, 14.626], [8.751, 6.195, 14.556]]}, "structure_after_r2SCAN": {"cell_angstrom": [10.5, 10.5, 27.0], "elements": "O O O O O O Si O Si Si Si O O O O O Si Si Si O O O O O O Si Si Si O O O Si O O O O Si O O O O Si O O O O Si Si O O Si Si O O Si O O O O O Si Si Si Si O O O Si O O O Si O O Hf O O Hf Hf Hf O O O Hf O O O O Hf O O O Hf O O Hf O O O O Hf O Hf O O Hf O O O O O O Hf Hf Hf O Hf Hf O O O Hf Hf O Hf O O O Hf O Hf O O O O O O O O Hf Hf O O Hf Sn O O O Li Li O O Sn", "tags": "010001100100101110101101100111011110100001101111011100001100000110101010222211121121122122122121222111221222211122111111122211121211212121222211111111111", "positions_angstrom": [[2.609, 7.785, 8.056], [0.935, 3.177, 11.932], [5.663, 5.964, 8.273], [4.306, 8.141, 6.108], [8.296, 1.01, 5.944], [8.509, 8.631, 11.309], [7.401, 1.988, 12.643], [8.242, 5.737, 7.268], [5.286, 4.387, 8.207], [5.504, 5.719, 14.84], [10.488, 8.053, 6.222], [6.395, 3.799, 7.197], [1.741, 6.608, 15.519], [2.153, 3.563, 5.488], [5.362, 3.741, 9.684], [1.187, 9.741, 9.302], [2.24, 3.93, 11.35], [8.825, 5.439, 5.781], [1.286, 8.15, 8.922], [3.838, 4.085, 7.545], [4.662, 1.212, 9.875], [1.822, 7.763, 13.009], [0.274, 1.742, 5.778], [6.059, 2.273, 11.796], [6.341, 7.061, 11.605], [6.728, 1.001, 6.274], [0.624, 3.317, 6.022], [5.025, 7.547, 12.391], [7.84, 6.9, 9.499], [8.815, 6.157, 11.884], [6.477, 1.127, 7.902], [5.682, 0.29, 9.022], [7.782, 0.338, 12.403], [6.874, 10.222, 9.981], [3.615, 3.095, 11.579], [6.797, 8.0, 7.292], [0.692, 3.503, 9.164], [1.538, 8.068, 5.704], [9.853, 0.628, 7.972], [2.889, 5.972, 6.032], [6.051, 10.086, 5.851], [2.258, 6.997, 11.664], [0.892, 1.898, 9.526], [4.785, 4.361, 5.128], [2.161, 5.413, 11.995], [2.073, 4.137, 9.742], [1.403, 7.915, 14.594], [0.165, 0.489, 9.321], [9.567, 6.902, 5.484], [9.927, 4.226, 9.865], [8.14, 10.145, 10.956], [7.848, 7.161, 11.08], [9.976, 4.324, 5.452], [4.895, 9.647, 8.172], [7.15, 6.618, 8.085], [6.222, 2.207, 5.291], [7.201, 4.971, 18.109], [1.34, 7.363, 10.348], [7.487, 4.775, 5.018], [0.604, 3.731, 7.576], [3.409, 4.463, 6.011], [5.507, 8.925, 6.854], [6.265, 3.812, 5.577], [4.909, 2.588, 10.731], [3.804, 7.324, 11.342], [0.049, 7.833, 7.873], [9.23, 10.419, 16.042], [2.859, 7.511, 6.472], [4.771, 6.679, 13.756], [9.984, 9.557, 5.873], [7.282, 2.262, 14.182], [9.77, 0.587, 6.365], [8.969, 4.07, 19.754], [1.976, 9.322, 19.761], [7.22, 10.735, 20.239], [3.72, 1.676, 21.768], [9.654, 4.664, 13.79], [2.029, 9.699, 17.304], [1.958, 2.19, 18.058], [5.471, 2.822, 21.342], [10.153, 0.849, 13.828], [6.98, 5.334, 14.346], [3.725, 9.367, 21.719], [9.042, 9.229, 17.706], [5.015, 9.233, 16.38], [1.973, 6.6, 19.951], [7.222, 6.926, 21.763], [8.799, 2.812, 16.182], [7.221, 5.485, 20.238], [1.972, 4.072, 19.757], [6.924, 10.395, 14.927], [5.474, 4.068, 19.755], [3.721, 10.734, 20.243], [0.4, 3.101, 17.293], [8.971, 9.319, 19.757], [5.318, 4.368, 17.531], [0.223, 6.926, 21.766], [5.47, 1.348, 19.954], [7.222, 1.677, 21.764], [7.593, 0.312, 18.029], [8.824, 9.77, 14.21], [3.223, 8.077, 17.781], [8.97, 2.823, 21.339], [3.723, 4.117, 21.713], [3.689, 5.552, 18.15], [1.974, 8.071, 21.343], [1.972, 1.349, 19.953], [0.221, 1.677, 21.766], [3.723, 6.924, 21.764], [3.459, 3.163, 17.233], [8.638, 2.688, 11.886], [1.608, 3.157, 14.583], [0.222, 10.736, 20.242], [3.722, 5.485, 20.237], [9.181, 4.434, 17.508], [9.081, 5.774, 16.152], [3.381, 2.747, 15.264], [0.212, 2.042, 15.383], [6.007, 2.622, 16.882], [5.519, 6.329, 16.384], [10.254, 8.121, 14.467], [5.472, 8.072, 21.339], [1.972, 2.822, 21.341], [0.221, 9.368, 21.717], [5.413, 7.947, 17.71], [3.332, 0.472, 18.182], [1.885, 1.21, 16.201], [8.972, 1.346, 19.951], [1.864, 6.595, 17.501], [5.47, 9.32, 19.754], [5.036, 9.952, 14.578], [4.635, 4.368, 15.16], [5.472, 6.597, 19.949], [0.289, 5.515, 18.192], [7.219, 9.368, 21.714], [0.429, 10.807, 18.177], [7.222, 4.119, 21.715], [2.164, 9.182, 15.266], [0.219, 4.119, 21.712], [0.221, 5.487, 20.239], [8.972, 8.072, 21.342], [8.972, 6.598, 19.952], [7.771, 8.057, 14.034], [7.368, 1.378, 16.316], [9.731, 4.332, 11.847], [5.059, 9.091, 12.811], [9.554, 0.326, 10.513], [0.487, 8.24, 17.522], [10.404, 1.553, 12.117], [8.049, 3.826, 14.68], [7.415, 8.129, 17.665], [4.264, 1.202, 14.475], [8.772, 6.407, 14.318]]}, "run_times": ["melt and quench of 2 cells with the learned potential PET-MAD, 64 runs (153 atoms): 2,410 to 6,810 s each on 4 vCPUs (AMD EPYC, Intel Xeon).", "r²SCAN relaxation, 128 runs (153 atoms): 100 to 807 s each on 16 vCPUs (AMD EPYC, Intel Xeon).", "HSE06 single point, 4 runs (153 atoms): 536 to 932 s each on 16 vCPUs (AMD EPYC, Intel Xeon)."]}